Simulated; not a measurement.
{"formula": "AgBiAuSe3", "space_group": "P2_1/m", "property": "optical response and colour of a metal", "method": {"name": "r²SCAN+rVV10", "program": "dft", "known_error": "In our tests on 21 metals, its reflectance near 633 nm missed the measured one by 4 percentage points in the median, but by 19 to 28 in copper, TiN and AuAl₂, and in an earlier test by 38 in VN."}, "notes": ["The spectrum is that of independent particles, without local fields or spin–orbit coupling. The free electrons' damping isn't calculated, but taken as 0.1 eV. The transitions between bands are smeared by 0.1 eV, and their lifetimes, which would smooth peaks and dips, are left out.", "A reflectance is a flat surface's at normal incidence, and the colour is that of its mirror reflection in daylight. They and ε are means over polarisations. The film is free-standing and has that mean ε, and the sunlight is AM1.5G. The sphere is far smaller than the wavelength, and a value for a range is a mean over photon energy.", "The lowest plasmon is taken as the first energy at which ε₁ rises through zero with an ε₂ under 2, or under 5 if that zero is sharp. The strongest peak of energy loss can lie far higher. Over 8 eV ε₁ often grazes zero, so the plasmon can be many eV wide, and another zero could have counted. Its energy hasn't been tested against measurement."], "values": {"unscreened_plasma_energy_of_free_electrons_eV": 3.14, "least_unscreened_plasma_energy_over_polarisations_eV": 2.29, "polarisation_of_plasmon_and_onset": "in the direction in which the crystal conducts best", "lowest_plasmon_eV": 15.36, "interband_onset_eV": null, "reflectance_percent": {"450 nm": 50, "550 nm": 43, "633 nm": 37, "650 nm": 36}, "permittivity_at_633_nm": {"ε1": 12, "ε2": 8.8}, "interband_ε2": {"0.5 eV": 15, "0.75 eV": 10, "1 eV": 10, "1.25 eV": 9.9, "1.5 eV": 8.3, "2 eV": 9.1, "3 eV": 20, "5 eV": 5.1}, "colour_CIELAB": {"L*": 71, "a*": -2, "b*": -8, "C*": 8}, "sunlight_absorbed_by_an_opaque_piece_percent": 57, "daylight_through_a_10_nm_film_percent": 30, "width_of_hyperbolic_range_eV": 0.0, "absorption_of_a_small_sphere_in_water_um2_per_um3": {"400 to 700 nm": 8.4, "700 to 1350 nm": 7.3}, "mean_interband_ε2_from_800_to_2500_nm": 10}, "structure": {"cell": {"a": 8.04, "b": 4.117, "c": 9.01, "beta": 101.61}, "sites": [["Ag", "2e", 0.159, 0.25, 0.1626], ["Bi", "2e", 0.6713, 0.25, 0.1746], ["Au", "2e", 0.6112, 0.25, 0.5122], ["Se", "2e", 0.0891, 0.25, 0.8624], ["Se", "2e", 0.2085, 0.25, 0.459], ["Se", "2e", 0.6008, 0.25, 0.8614]], "relaxed_in": "r²SCAN+rVV10", "starting_structure": "a calculated one from the Alexandria database"}, "ground_state": {"method": "r²SCAN+rVV10", "program": "dft", "energy_above_hull_meV_per_atom": 85, "magnetic_order": "none"}, "notes_on_the_results": {"notes": ["The free electrons' plasma energy is 3.14 eV (3.8 along b, 3.1 at 10° from a and 2.3 nearly perpendicular to the ab plane). The plasmon is given for light polarised in the direction in which the crystal conducts best. That polarisation's ε₁ first rises through zero at 1.23 eV, but with an ε₂ of 8.9 that is too damped to count as a plasmon. The lowest zero that is sharp, or has little loss, is the plasmon at 15.36 eV.", "Up to 8 eV, the mean ε₂ of the transitions between bands has a local peak of 20 at 2.9 eV. For light polarised in the direction in which the crystal conducts best, the ε₂ of the transitions between bands is already over 1 at 0.3 eV, the lowest energy that is looked at, so no onset is given. A clear window, in which it stays under 1 just above the plasmon, is looked for only where the plasmon lies under 5 eV.", "At 633 nm, depending on the polarisation, the reflectance runs from 32 to 40%, a contrast of 8 points.", "Between 0.5 and 5 eV, a small sphere of it in water absorbs with its most prominent peak at 1.20 eV, where its cross-section for each volume is 8.3 μm² per μm³ and ε is −0.94 + 9.1i for the polarisation that absorbs most. By 5 eV that cross-section has risen further, to 96. The sphere's plasmon needs ε₁ near −3.5 and a small ε₂.", "From 5.62 eV to 8 eV, the highest that is looked at, ε₁ is negative for one polarisation and positive for another, and that is the widest of several such stretches. But to count as hyperbolic it has to be larger in size than ε₂ in both, and no such range is 0.05 eV wide. Within that stretch it comes nearest at 6.55 eV, where ε is −1.3 + 4.2i along b and 0.99 + 3.3i at 35° from a."]}, "run_times": {"this_property": ["r²SCAN+rVV10 single point with independent-particle optics (12 atoms, 210 k-points, 105-point k-mesh for the optics, 184 bands, k·p interpolation between the k-points): 53 s on 16 vCPUs (Intel Xeon)."]}}